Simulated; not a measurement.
{"formula": "GaAl2(PO4)3", "space_group": "C2", "property": "band gap under pressure", "method": {"name": "r²SCAN, from cells of slightly less and more volume with the shape and atoms relaxed, at 0 K", "program": "dft", "known_error": "In our tests of r²SCAN on nine mostly stiff crystals without moments, the gap's dE/d ln V was on average 1.0 eV from the measured one and its dE/dP 7 meV per GPa, though a soft crystal's error per GPa can be many times that."}, "notes": ["The remaining notes are on the crystal's structure and ground state.", "The gap in r²SCAN is typically 20 to 30% too narrow, by our tests."], "values": {"gap_slope_with_pressure_meV_per_GPa": 76.8, "gap_slope_with_log_volume_eV": -2.77, "least_direct_gap_slope_with_log_volume_eV": -2.98, "hydrostatic_bulk_modulus_GPa": 36.0}, "structure": {"cell": {"a": 8.539, "b": 4.942, "c": 10.993, "beta": 90.58}, "sites": [["Ga", "2a", 0, 0.0021, 0], ["Al", "4c", 0.2304, 0.6976, 0.3329], ["P", "2b", 0, 0.0005, 0.5], ["P", "4c", 0.2292, 0.6994, 0.8322], ["O", "4c", 0.06, 0.8204, 0.3974], ["O", "4c", 0.0674, 0.7994, 0.8721], ["O", "4c", 0.1304, 0.1819, 0.55], ["O", "4c", 0.1589, 0.212, 0.0578], ["O", "4c", 0.2068, 0.3771, 0.2699], ["O", "4c", 0.2108, 0.4106, 0.7849]], "relaxed_in": "r²SCAN", "starting_structure": "a calculated one from the Materials Project"}, "ground_state": {"method": "r²SCAN", "program": "dft", "energy_above_hull_meV_per_atom": 0, "band_gap_eV": 5.97, "magnetic_order": "none"}, "notes_on_the_results": {"notes": ["With 2% less and more volume (steps of 0.02 in ln V), and the shape and atoms relaxed, the pressure changes by +0.75 and −0.69 GPa, which is a bulk modulus of 36.0 GPa. Each 1% of volume changes a by 0.38%, b by 0.39% and c by 0.23%, and the angles too.", "The r²SCAN gap changes by +56 meV when squeezed and by −55 meV when stretched, so dE/d ln V is −2.77 eV and dE/dP is 76.8 meV per GPa.", "The least direct gap changes by +62 meV when squeezed and by −58 meV when stretched, so its dE/d ln V is −2.98 eV and its dE/dP is 82.7 meV per GPa."]}, "run_times": {"this_property": ["r²SCAN relaxation in a fixed cell, 7 runs (18 atoms, 192 k-points): from 22 s (3 steps) to 40 s (6 steps) on 16 vCPUs (AMD EPYC), summing to 3.7 min.", "r²SCAN single point with band energies, 3 runs (18 atoms): from 10 s (42 k-points, bands at 54 k-points) to 12 s (50 k-points, bands at 51 k-points) on 16 vCPUs (AMD EPYC), summing to 33 s.", "Together these used 67 vCPU-minutes."]}}